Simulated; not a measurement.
{"formula": "Co2FeS4", "space_group": "P4_122", "property": "band gap", "method": {"name": "HSE06, without phonons or spin–orbit coupling", "program": "dft", "known_error": "In our tests on 44 magnetic insulators of 3d metals, HSE06 missed the measured gap, mostly an edge of absorption, by 0.7 eV on average, and was usually too wide."}, "notes": ["HSE06 can open a false gap in a magnetic chalcogenide, pnictide or intermetallic compound of V, Cr, Fe, Co or Ni that is really a metal, or make a real gap far too wide: in one of our tests three times the measured one.", "The remaining notes are on the crystal's structure and ground state.", "Without a U, r²SCAN can turn an insulating sulfide or selenide with moments into a metal, as r²SCAN did GaV₄S₈ in our tests, though most such metals had no gap in HSE06 either.", "r²SCAN can give a metal moments that are too large, or that the real one lacks, and can choose the wrong order."], "caution": "The crystal's structure or ground state is in some doubt; see the notes after the results.", "values": {"band_gap_eV": 0.77, "gap_type": "direct", "valence_top_at": "Γ", "conduction_bottom_at": "Γ", "least_direct_gap_eV": 0.77}, "structure": {"cell": {"a": 6.846, "c": 9.571}, "sites": [["Co", "4a", 0, 0.2486, 0], ["Co", "4c", 0.2418, 0.2418, 0.375], ["Fe", "4b", 0.5, 0.2536, 0], ["S", "8d", 0.0199, 0.2383, 0.7627], ["S", "8d", 0.2384, 0.4861, 1.0011]], "relaxed_in": "r²SCAN", "starting_structure": "a calculated one from the Open Quantum Materials Database"}, "ground_state": {"method": "r²SCAN", "program": "dft", "energy_above_hull_meV_per_atom": 55, "band_gap_eV": 0.0, "magnetic_order": "ferrimagnetic"}, "notes_on_the_results": {"notes": ["Both edges belong to the minority spin.", "The structure was relaxed as a metal's, since r²SCAN leaves it no gap.", "The remaining notes are on the crystal's structure and ground state.", "Another structure of this formula, one built by analogy in space group Fd-3m, lies 34 meV per atom below the crystal."]}, "run_times": {"this_property": ["HSE06 single point with band energies, 3 runs (28 atoms, 32 k-points, spin-polarised): from 2.2 min (bands at 4 k-points) to 3.4 min (bands at 3 k-points) on 32 vCPUs (Intel Xeon), summing to 7.9 min.", "PBEsol+U single point, 6 runs (28 atoms, 8 k-points, spin-polarised): 16 to 30 s each on 4 vCPUs (Intel Xeon), summing to 2.5 min.", "PBEsol+U search for the lowest filling of the orbitals (28 atoms, 8 k-points, spin-polarised, light settings): 4.6 min on 4 vCPUs (Intel Xeon).", "Together these used 4.7 vCPU-hours."]}}